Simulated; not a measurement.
{"formula": "Rb3Bi", "space_group": "P6_3/mmc", "property": "lattice thermal conductivity", "of": {"temperature_K": 600}, "method": {"name": "the phonons' Boltzmann equation by relaxation times, with three-phonon and isotope scattering, and wave-like tunnelling between branches, on forces from r²SCAN+rVV10", "program": "The DFT code and phono3py 4.13, with our own scripts for the force constants", "known_error": "In our tests near 300 K, some in PBEsol, crystals that were too anharmonic for this method or had imaginary modes came out at 0.3 to 4 times the measured value."}, "notes": ["An element's sites are numbered in the order in which the structure lists them.", "The vibrations are calculated without spin–orbit coupling, which can shift them with such heavy atoms.", "The remaining notes are on the crystal's structure and ground state.", "Without spin–orbit coupling, the gap in r²SCAN+rVV10 of a compound of Pb, Bi or Po can be far wider than the real one, as it is in PbTe and Bi₂Te₃.", "With spin–orbit coupling a gap in r²SCAN+rVV10 is usually too narrow, so it needn't be nearer the real one than the gap without."], "caution": "Some of these results are doubtful; see the notes after them.", "values": {"conductivity_W_per_m_K": null}, "structure": {"cell": {"a": 6.407, "c": 11.307}, "sites": [["Rb", "2b", 0, 0, 0.25], ["Rb", "4f", "1/3", "2/3", 0.5833], ["Bi", "2c", "1/3", "2/3", 0.25]], "relaxed_in": "r²SCAN+rVV10", "starting_structure": "a calculated one from the Materials Project"}, "ground_state": {"method": "r²SCAN+rVV10", "program": "dft", "energy_above_hull_meV_per_atom": 0, "magnetic_order": "none"}, "notes_on_the_results": {"notes": ["The conductivity isn't settled, since the fitted force constants give imaginary phonons, among them one of 13i cm⁻¹ at K (in the Brillouin zone of P6_3/mmc), with 100% of its kinetic energy on Rb (56% on Rb1 and 44% on Rb2), so the crystal may be unstable at 0 K in this method, though the error from the fit or the k-points can be as large in a soft mode.", "With the imaginary modes simply left out, phono3py gives 0.16 W/(m K) at 600 K, as a mean over directions, with principal values from 0.16 to 0.18. That is by relaxation times and tunnelling, and without four-phonon scattering. It may be far off, and counts as no value. In our test in DFT, five real crystals with modes of up to 110i cm⁻¹ came out at 0.3 to 1.9 times their measured conductivities.", "Its harmonic spectrum, by frozen waves, leaves it unsettled whether any mode is imaginary. The lowest came out at 13i cm⁻¹ at K.", "The remaining notes are on the crystal's structure and ground state.", "Spin–orbit coupling takes the ground state's density of states at the Fermi level from 0.00 to 1.27 per eV per atom."]}, "run_times": {"this_property": ["Drawing of randomly displaced supercells: 1 s on 4 vCPUs (Intel Xeon).", "r²SCAN+rVV10 single point, 82 runs: from 16 s (32 atoms, 2×2×2 k-mesh) to 81 s (40 atoms, 36 k-points) on 16 vCPUs, summing to 44 min.", "phono3py, harmonic phonons, after a fit of force constants to given forces (8 atoms, 1,183 q-points): 11 s on 16 vCPUs (AMD EPYC).", "phono3py, phonon Boltzmann transport by relaxation times with three-phonon scattering, after a fit of force constants to given forces (8 atoms, 1,183 q-points): 85 s on 16 vCPUs (AMD EPYC).", "Together these used 12 vCPU-hours."]}}